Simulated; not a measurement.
{"formula": "Ba2Au5Zn5", "space_group": "Amm2", "property": "optical response and colour of a metal", "method": {"name": "r²SCAN", "program": "dft", "known_error": "In our tests on 21 metals, its reflectance near 633 nm missed the measured one by 4 percentage points in the median, but by 19 to 28 in copper, TiN and AuAl₂, and in an earlier test by 38 in VN."}, "notes": ["The spectrum is that of independent particles, without local fields or spin–orbit coupling. The free electrons' damping isn't calculated, but taken as 0.1 eV. The transitions between bands are smeared by 0.1 eV, and their lifetimes, which would smooth peaks and dips, are left out.", "A reflectance is a flat surface's at normal incidence, and the colour is that of its mirror reflection in daylight. They and ε are means over polarisations. The film is free-standing and has that mean ε, and the sunlight is AM1.5G. The sphere is far smaller than the wavelength, and a value for a range is a mean over photon energy.", "r²SCAN puts the filled d bands of Au too high, so any transitions from them begin too low, in a true metal by some tenths of an eV.", "The lowest plasmon is taken as the first energy at which ε₁ rises through zero with an ε₂ under 2, or under 5 if that zero is sharp."], "values": {"unscreened_plasma_energy_of_free_electrons_eV": 3.68, "least_unscreened_plasma_energy_over_polarisations_eV": 3.07, "polarisation_of_plasmon_and_onset": "along c", "lowest_plasmon_eV": null, "interband_onset_eV": null, "reflectance_percent": {"450 nm": 53, "550 nm": 60, "633 nm": 63, "650 nm": 64}, "permittivity_at_633_nm": {"ε1": -8.8, "ε2": 16}, "interband_ε2": {"0.5 eV": 84, "0.75 eV": 59, "1 eV": 40, "1.25 eV": 33, "1.5 eV": 24, "2 eV": 15, "3 eV": 9.5, "5 eV": 5.2}, "plasmonic_quality_−ε1/ε2_at_633_nm": 0.55, "colour_CIELAB": {"L*": 82, "a*": 0, "b*": 6, "C*": 6}, "sunlight_absorbed_by_an_opaque_piece_percent": 34, "daylight_through_a_10_nm_film_percent": 29, "width_of_hyperbolic_range_eV": 0.0, "absorption_of_a_small_sphere_in_water_um2_per_um3": {"400 to 700 nm": 22, "700 to 1350 nm": 4.6}, "mean_interband_ε2_from_800_to_2500_nm": 45}, "structure": {"cell": {"a": 5.454, "b": 10.854, "c": 8.568}, "sites": [["Ba", "2a", 0, 0, 0], ["Ba", "2b", 0.5, 0, 0.3396], ["Au", "2a", 0, 0, 0.608], ["Au", "4d", 0, 0.1869, 0.3791], ["Au", "4e", 0.5, 0.1811, 0.9438], ["Zn", "2b", 0.5, 0, 0.7418], ["Zn", "8f", 0.2526, 0.2052, 0.6624]], "relaxed_in": "r²SCAN", "starting_structure": "a guess, made by putting other elements into another crystal's structure, and relaxing or resizing it with learned potentials"}, "ground_state": {"method": "r²SCAN", "program": "dft", "energy_above_hull_meV_per_atom": 0, "magnetic_order": "none"}, "notes_on_the_results": {"notes": ["The free electrons' plasma energy is 3.68 eV (3.5 along a, 3.1 along b and 4.4 along c). The plasmon is given for light polarised along c, where the crystal conducts best. That polarisation's ε₁ first rises through zero at 7.65 eV, but with an ε₂ of 2.1 that is too damped to count as a plasmon. With such a loss a zero counts only if its width is under a fifth of its energy, and this one's width is 5.72 eV. That polarisation has no plasmon up to 20 eV. By axis, the lowest plasmons are: 7.33 eV along a, none under 8 eV (a zero at 0.45 eV is too damped) along b and none under 8 eV (a zero at 7.65 eV is too damped) along c.", "For light polarised along c, the ε₂ of the transitions between bands is already over 1 at 0.3 eV, the lowest energy that is looked at, so no onset is given.", "At 633 nm, depending on the polarisation, it reflects 62% along a, 68% along b and 60% along c, a contrast of 7 points by the unrounded values.", "The absorption of a small sphere of it in water has no strong, clear peak between 0.5 and 5 eV, but rises to 98 μm² per μm³ by 5 eV. The sphere's plasmon needs ε₁ near −3.5 and a small ε₂.", "From 7.29 eV to 7.65 eV, ε₁ is negative for one polarisation and positive for another, and that is the widest of several such stretches. But to count as hyperbolic it has to be larger in size than ε₂ in both, and no such range is 0.05 eV wide. Within that stretch it comes nearest at 7.39 eV, where ε is 0.10 + 1.9i along a, 0.22 + 2.3i along b and −0.21 + 2.1i along c."]}, "run_times": {"this_property": ["r²SCAN single point with independent-particle optics (12 atoms, 240 k-points, 120-point k-mesh for the optics, 172 bands, k·p interpolation between the k-points): 2.7 min on 4 vCPUs (AMD EPYC)."]}}